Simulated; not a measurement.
{"formula": "Ca2CrReO6", "space_group": "P2_1/c", "property": "plasma frequency and Fermi velocity", "method": {"name": "r²SCAN+U (U = 1 eV on Cr)", "program": "The DFT code and BoltzTraP2 26.3.1", "known_error": "In our tests on 28 metals, its plasma frequencies missed the measured ones by 13% in the median and were mostly too high, most of all in the magnets Fe and FeSn, at 1.7 and 2.6 times the measured."}, "notes": ["BoltzTraP2 interpolated the bands from 700 irreducible k-points. The sums over the Fermi surface are at 300 K, without spin–orbit coupling. The plasma frequency is Drude's, unscreened. All electrons are taken to have one mean free path λ, which isn't calculated. Correlations that make electrons heavier are left out.", "These figures depend on the U, and this method can leave a real Mott insulator metallic.", "These are the figures of the magnetic order that is given, and can change much with that order.", "The remaining notes are on the crystal's structure and ground state.", "The ground state's two gaps alone don't show whether spin–orbit coupling has inverted the bands.", "The magnetic orders were compared without spin–orbit coupling, which is strong on Re, and can change which is lowest.", "r²SCAN+U can choose the wrong magnetic order, or give one to a crystal that really has none."], "caution": "Some of these results are doubtful; see the notes after them.", "values": {"plasma_frequency_eV": 0.3, "rms_fermi_velocity_1e5_m_per_s": 0.73, "resistivity_times_mean_free_path_1e-16_ohm_m2": 436, "lowest_plasma_frequency_eV": 0.27, "highest_plasma_frequency_eV": 0.33, "resistivity_times_mean_free_path_along_best_axis_1e-16_ohm_m2": 367, "resistivity_times_mean_free_path_along_worst_axis_1e-16_ohm_m2": 539, "spin_polarisation_of_current_percent": -100}, "structure": {"cell": {"a": 5.36, "b": 5.507, "c": 9.306, "beta": 125.23}, "sites": [["Ca", "4e", 0.2388, 0.0477, 0.7502], ["Cr", "2a", 0, 0, 0], ["Re", "2d", 0.5, 0, 0.5], ["O", "4e", 0.1667, 0.204, 0.4592], ["O", "4e", 0.249, 0.7055, 0.4553], ["O", "4e", 0.3328, 0.0218, 0.2527]], "relaxed_in": "r²SCAN+U (U = 1 eV on Cr)", "starting_structure": "a calculated one from the Materials Cloud three-dimensional crystals database, as copied in the data set Massive Atomic Diversity"}, "ground_state": {"method": "r²SCAN+U", "program": "dft", "energy_above_hull_meV_per_atom": 1, "magnetic_order": "ferrimagnetic"}, "notes_on_the_results": {"notes": ["The plasma frequency is 0.33 eV along b, 0.31 normal to the ab plane and 0.27 along a, with a root mean square of 0.30.", "The resistivity times λ is 367 × 10⁻¹⁶ Ω m² along b, 433 at 3° from the normal to the ab plane and 539 at 3° from a, with a harmonic mean of 436.", "The mean plasma frequency is 0.00 eV for the majority spin and 0.30 eV for the minority spin, which add in squares. In these sums the two spins have 0.00 and 0.08 states per eV and atom. With one relaxation time, the current's spin polarisation is 100%, in favour of the minority spin.", "In this method it has few carriers, whose number rests on a slight overlap of the bands, so these figures are only rough.", "The remaining notes are on the crystal's structure and ground state.", "The crystal comes out as a metal with its U, which suits insulators: a U favours moments, and an order of charges or orbitals that would open a gap can be missed."]}, "run_times": {"this_property": ["r²SCAN+U single point with band energies, 6 runs (20 atoms, 392 k-points, spin-polarised): from 45 s (bands at 104 k-points) to 88 s (bands at 320 k-points) on 16 vCPUs (AMD EPYC), summing to 6.6 min.", "BoltzTraP2, band interpolation and Boltzmann transport, 3 runs (20 atoms, 6 bands): from 2 s (104 irreducible k-points) to 3 s (700 irreducible k-points) on 4 vCPUs (Intel Xeon), summing to 7 s.", "Together these used 1.8 vCPU-hours."]}}